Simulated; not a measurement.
{"formula": "Sc2ZrGa4", "space_group": "I4/mmm", "property": "electric field gradients and quadrupole couplings", "method": {"name": "r²SCAN", "program": "dft", "known_error": "In our tests on 74 crystals, 83 quadrupole couplings of various elements lay typically 10% from the measured ones, and within 25% four times in five, though small ones can be far off."}, "notes": ["The gradients are for atoms at rest. Vzz is the tensor's principal value of largest size. A coupling is the size of eQVzz/h, for the isotope's tabulated quadrupole moment Q (Stone, IAEA, INDC(NDS)-0833, 2021)."], "caution": "Some of these results are doubtful; see the notes after them.", "values": {"sites": {"Sc": {"Vzz_1e21_V_per_m2": -0.17, "asymmetry": 0.0, "isotope": "45Sc", "quadrupole_coupling_size_MHz": 0.906, "highest_NQR_line_MHz": 0.194}, "Zr": {"Vzz_1e21_V_per_m2": 13.2, "asymmetry": 0.0, "isotope": "91Zr", "quadrupole_coupling_size_MHz": 56.2, "highest_NQR_line_MHz": 16.9}, "Ga": {"Vzz_1e21_V_per_m2": 6.95, "asymmetry": 0.71, "Vzz_axis": "along c", "isotope": "69Ga", "quadrupole_coupling_size_MHz": 28.7, "highest_NQR_line_MHz": 15.5}}}, "structure": {"cell": {"a": 6.625, "c": 5.948}, "sites": [["Sc", "4d", 0, 0.5, 0.25], ["Zr", "2a", 0, 0, 0], ["Ga", "8h", 0.3061, 0.3061, 0]], "relaxed_in": "r²SCAN", "starting_structure": "a calculated one from the Alexandria database"}, "ground_state": {"method": "r²SCAN", "program": "dft", "energy_above_hull_meV_per_atom": 86, "magnetic_order": "none"}, "notes_on_the_results": {"notes": ["By Löwdin's projections, Ga's p orbital along the axis of Vzz holds 0.74 electrons, and the two across it 0.85 each on average. These counts move charge from anions to cations, so they compare only between sites with like neighbours, and to about 0.03 electron. In our tests an imbalance of under 0.2 electron followed the gradient poorly.", "At Sc and Zr, a coarser mesh of k-points may change the gradient by up to a quarter, or by 0.04 × 10²¹ V/m² where it is small."]}, "run_times": {"this_property": ["r²SCAN single point with electric field gradients (7 atoms, 2,916 k-points): 11 s on 16 vCPUs (Intel Xeon).", "r²SCAN single point with electric field gradients (7 atoms, 1,372 k-points): 20 s on 4 vCPUs (Intel Xeon).", "r²SCAN single point (7 atoms, 9×9×9 k-mesh): 20 s on 4 vCPUs (AMD EPYC).", "Together these used 5.6 vCPU-minutes."]}}